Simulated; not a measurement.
{"formula": "Li2UV2S6", "space_group": "C2/m", "property": "altermagnetism and spin splitting", "method": {"name": "r²SCAN", "program": "dft", "known_error": "Its classing of a given order agreed with a second analysis for all 137 antiferromagnets in our tests, so it is as sure as the calculated order and structure."}, "notes": ["These values belong to the calculated collinear order, which may well not be the real one, and another order would have others.", "The values leave out spin–orbit coupling.", "The remaining notes are on the crystal's structure and ground state.", "A partly filled 5f shell has several states in r²SCAN, and a calculation can end in one that is up to 0.1 eV per atom above the lowest, with another gap and another ranking of the magnetic orders.", "The moments on uranium are the spins alone, without the orbital moment, which opposes the spin and is usually as large or larger. The real moments on uranium, and their order, may be quite different, or they may vanish.", "r²SCAN puts the filled 5f levels of uranium too high and the empty ones too low, so the real gap may be much wider than r²SCAN's.", "r²SCAN can choose the wrong magnetic order, or give one to a crystal that really has none."], "caution": "The crystal's structure or ground state is in some doubt; see the notes after the results.", "values": {"is_altermagnet": false, "largest_spin_moment_within_a_sphere_μB": 1.91}, "structure": {"cell": {"a": 6.277, "b": 10.758, "c": 6.489, "beta": 108.05}, "sites": [["Li", "4g", 0, 0.173, 0], ["U", "2c", 0, 0, 0.5], ["V", "4h", 0, 0.3446, 0.5], ["S", "4i", 0.2723, 0, 0.2577], ["S", "8j", 0.2554, 0.3205, 0.2727]], "relaxed_in": "r²SCAN", "starting_structure": "a calculated one from the Alexandria database"}, "ground_state": {"method": "r²SCAN", "program": "dft", "energy_above_hull_meV_per_atom": 0, "magnetic_order": "antiferromagnetic", "kind_of_order_is_decided_in_this_method": false}, "notes_on_the_results": {"notes": ["In the calculated order, spins are parallel out to 6.28 Å, and opposed in all of the U–U pairs at 6.49 Å and in all of the V–V pairs at 6.49 Å. The real crystal's pattern can be another.", "It isn't an altermagnet, since a translation takes one spin's atoms to the other's, which makes the two spins' bands the same at every k-point. None of the orders that were searched is one.", "The remaining notes are on the crystal's structure and ground state.", "The magnetic order is undecided, since the lowest states are too close to rank with confidence.", "The gap depends on the order: in r²SCAN and on the same k-points, another state, with a net moment of 6.0 μB per formula unit, has a gap that is 0.11 eV narrower."]}}